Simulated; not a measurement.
{"guest": "F", "face": "Mo(321)", "about": "F on the face and between the atoms under it. That bears on whether it gathers at the face of a growing film of Mo, or is buried in it. The face was cut from the crystal with a = 3.15 Å. It has narrow (110) terraces, between close-packed steps.", "coverage": "6 F atoms in the cell, or 10.8 on each nm². One goes under the face while the others stay on their sites.", "method": "Plane-wave PAW DFT in VASP 6.6.1, with its usual datasets at 450 eV. rev-vdW-DF2 made the structures, from the proposals of the learned potential PET-MAD. RPBE, BEEF-vdW and r²SCAN+rVV10 are single points on those, with all lengths scaled to each one's own lattice. The face is an ideal one, in a small cell with no other defect, and energies are electronic unless they say otherwise. The slab is Mo39, 9.9 Å thick with its lowest 12 atoms held, in a cell of 0.56 nm² by 23.6 Å. Its k-mesh is 3×3 for structures and 4×5 shifted for energies, which are extrapolated from a Gaussian smearing of 0.2 eV, and have a dipole correction. The slab's runs have no spin, and each state was tested for a magnet from one start in rev-vdW-DF2. Against rev-vdW-DF2's, lengths are +0.9% in RPBE, +0.6% in BEEF-vdW, +0.0% in r²SCAN+rVV10. A depth is measured from the surface that a ball of radius 4 Å traces as it rolls over the film's nuclei. An atom is on the face where that is negative, shallow down to 2.15 Å, and deep from there to 4.3 Å.", "search": "PET-MAD relaxed 64 layers on the lone atom's sites, and DFT 3 of them. The layer is the lowest whose atoms all stay apart and on the face. The atom that goes under is PET-MAD's most weakly bound, among those whose removal moves no other by over 0.9 Å, if there are any. PET-MAD relaxed 480 starts of that atom, on the face and under it, and found 66 minima that leave the other atoms on their sites. DFT relaxed the lowest few of each zone, and also started in up to three shallow holes where PET-MAD has no minimum. A zone's state is the lowest that ended there. Any structure in which whole planes of the film had slid was set aside, even if lower, since these values are for the unfaulted film. PET-MAD then tried 48 bands between near minima, and 48 pushes of the atom. A top is the highest saddle that DFT converged on the lowest route that was found between two states, and was followed down on both sides. A route may begin at any site on the face whose depth is less than −0.8 Å, since moves along the face are taken to be easier. A lower state or route may exist, and a hop this near the face needn't have the bulk's barrier. Last, as a test, each buried state with a film atom over 0.6 Å off its clean site was shaken at random, by about 0.08 Å an atom, and relaxed again. One such shake can miss an unstable state.", "known_errors": ["Our check against measurements, mostly quoted ones, had only lone atoms in pure metals, with no halogen and only two on a lattice site. It added the interstitials' zero-point energies. For the deepest H's energy against the enthalpy of solution in the bulk, in 14 cases (H), rev-vdW-DF2 was off by a mean 0.11 eV (24% of their mean size), and by 21% in the changes between them, which met our mark. The first figure is 42% in RPBE, 52% in BEEF-vdW and 23% in r²SCAN+rVV10. For the face's state against the deepest, beside the enthalpy of segregation, in 15 cases (C, S, Si and H), rev-vdW-DF2 was off by a mean 0.29 eV (23% of their mean size), and by 56% in the changes between them, which missed our mark. The first figure is 25% in RPBE, 25% in BEEF-vdW and 30% in r²SCAN+rVV10. Those on a lattice site were off by 0.70 eV (50%) and 0.75 eV (79%), against measurements that we had marked beforehand as weak.", "For the barriers against measured ones, most of which are of diffusion in the bulk and were set beside the inner hop's, in 15 cases (C, H, N and O), rev-vdW-DF2 was off by a mean 0.24 eV (18% of their mean size), and by 34% in the changes between them, which missed our mark. The first figure is 17% in RPBE, 19% in BEEF-vdW and 19% in r²SCAN+rVV10.", "In random samples, the differences between a case's states and tops moved by a mean 0.01 eV (1% of their mean size) and at most 0.10 eV, in 174 cases, with two more k-points each way in rev-vdW-DF2. Lone atoms' formation energies then moved by a mean 0.01 eV (1% of their mean size) and at most 0.14 eV, in 171 cases. The Bader charges' grid wasn't tested.", "Our DFT code, a second code with its own datasets, differed on the energies between states and tops by a mean 0.02 eV (1% of their mean size) and at most 0.14 eV, in 122 cases, and in r²SCAN+rVV10 by a mean 0.02 eV (1% of their mean size) and at most 0.15 eV, in 122 cases. It didn't repeat the formation energies.", "On lattice sites, a larger slab moved those differences in rev-vdW-DF2 by a mean 0.11 eV (13% of their mean size) and at most 0.53 eV, in 18 cases, and the formation energies by a mean 0.09 eV (5% of their mean size) and at most 0.59 eV, in 20 cases.", "Between the atoms, a larger slab moved those differences in rev-vdW-DF2 by a mean 0.08 eV (4% of their mean size) and at most 0.37 eV, in 9 cases, and the formation energies by a mean 0.05 eV (4% of their mean size) and at most 0.20 eV, in 9 cases.", "With three times the starts, on the same potential, 1 of 119 states and 1 of 15 tops were new or over 0.05 eV lower."], "states": {"on the face": {"mean_formation_energy_eV": {"from": "HF less ½ H2, in the gas", "rev-vdW-DF2": -1.6, "RPBE": -1.27, "BEEF-vdW": -1.53, "r²SCAN+rVV10": -1.82, "range": "0.55 eV, 35% of their mean size", "signs": "agree"}, "in_rev-vdW-DF2": {"depth_Å": -1.71, "height_over_the_clean_face's_outermost_atoms_Å": 0.43, "nearest_neighbours_Å": {"Mo": [2.12, 2.23, 2.37]}, "nearest_other_guest_Å": 2.73, "bader_charge_e": -0.7, "largest_move_of_a_film_atom_Å": 0.18, "strain_energy_of_the_film_without_its_guests_on_the_structures_mesh_eV": 0.66, "wavenumbers_cm-1": "156 252 383", "it_and_its_neighbours_Å": "F 0.00 0.00 0.43; Mo -1.27 1.26 -0.69; Mo 1.45 1.26 -0.69; Mo -0.26 -1.38 -1.47; F 0.21 -2.97 1.69; F -0.70 3.83 1.69; F 2.73 0.00 0.43; F -2.51 -2.97 1.69; F -2.73 0.00 0.43"}}, "shallow": {"energy_over_that_on_the_face_eV": {"rev-vdW-DF2": 4.73, "RPBE": 4.78, "BEEF-vdW": 4.75, "r²SCAN+rVV10": 4.94, "range": "0.21 eV, 4% of their mean size", "signs": "agree"}, "in_rev-vdW-DF2": {"depth_Å": 1.41, "height_over_the_clean_face's_outermost_atoms_Å": -2.41, "nearest_neighbours_Å": {"Mo": [2.09, 2.13, 2.13, 2.15]}, "nearest_other_guest_Å": 3.14, "bader_charge_e": -0.81, "largest_move_of_a_film_atom_Å": 0.88, "strain_energy_of_the_film_without_its_guests_on_the_structures_mesh_eV": 3.13, "wavenumbers_cm-1": "290 337 468", "it_and_its_neighbours_Å": "F 0.00 0.00 -2.41; Mo -1.39 1.34 -3.22; Mo 1.55 1.28 -3.11; Mo 0.46 -1.18 -0.70; Mo -0.42 -1.29 -4.08; F -1.83 -2.64 1.86; F 1.00 -3.10 2.00; F 0.75 0.59 0.58; F 0.06 4.38 1.83; F 3.53 0.55 0.51"}}, "deep": {"energy_over_that_on_the_face_eV": {"rev-vdW-DF2": 5.2, "RPBE": 5.25, "BEEF-vdW": 5.25, "r²SCAN+rVV10": 5.39, "range": "0.19 eV, 4% of their mean size", "signs": "agree"}, "in_rev-vdW-DF2": {"depth_Å": 2.82, "height_over_the_clean_face's_outermost_atoms_Å": -3.91, "nearest_neighbours_Å": {"Mo": [2.03, 2.03, 2.05, 2.05]}, "nearest_other_guest_Å": 4.53, "bader_charge_e": -0.81, "largest_move_of_a_film_atom_Å": 0.46, "strain_energy_of_the_film_without_its_guests_on_the_structures_mesh_eV": 2.81, "wavenumbers_cm-1": "344 516 563", "it_and_its_neighbours_Å": "F 0.00 0.00 -3.91; Mo -0.70 -1.90 -3.95; Mo 1.46 0.87 -2.79; Mo 0.32 0.29 -5.91; Mo -1.59 0.83 -2.92; F -1.91 -2.84 1.82; F 0.81 -2.93 1.84; F 0.58 0.10 0.59; F -0.11 3.98 1.79; F 3.38 0.13 0.64"}}}, "barriers": {"rates": "By transition-state theory for one atom, at kT/h over the highest in free energy of the top and the two states, with no tunnelling or count of equivalent paths. Only that atom vibrates, harmonically and as in rev-vdW-DF2, with modes under 50 cm⁻¹ raised to that. At a top it has the two modes across its own motion.", "°C": [200, 300, 400], "from the face to the shallow state": {"route": "PET-MAD's route has 3 saddles, of which DFT tried the highest 1. DFT tried the tops of 2 routes.", "inward": {"barrier_eV": {"rev-vdW-DF2": 5.0, "RPBE": 5.06, "BEEF-vdW": 5.03, "r²SCAN+rVV10": 5.27, "range": "0.27 eV, 5% of their mean size"}, "rev-vdW-DF2_zero_point_change_to_the_top_eV": 0.01, "rev-vdW-DF2_prefactor_at_300_°C_per_s": "2.4e+12", "log10_rate_constant_per_s": {"rev-vdW-DF2": [-40.9, -31.6, -25.1], "RPBE": [-41.6, -32.2, -25.5], "BEEF-vdW": [-41.3, -32.0, -25.4], "r²SCAN+rVV10": [-43.9, -34.1, -27.2], "range": [3.0, 2.5, 2.1]}}, "outward": {"barrier_eV": {"rev-vdW-DF2": 0.26, "RPBE": 0.28, "BEEF-vdW": 0.29, "r²SCAN+rVV10": 0.34, "range": "0.08 eV, 27% of their mean size"}, "rev-vdW-DF2_zero_point_change_to_the_top_eV": -0.01, "rev-vdW-DF2_prefactor_at_300_°C_per_s": "5.2e+12", "log10_rate_constant_per_s": {"rev-vdW-DF2": [10.0, 10.5, 10.9], "RPBE": [9.8, 10.3, 10.7], "BEEF-vdW": [9.8, 10.3, 10.7], "r²SCAN+rVV10": [9.2, 9.8, 10.3], "range": [0.8, 0.7, 0.6]}}, "top_in_rev-vdW-DF2": {"depth_Å": 1.72, "height_over_the_clean_face's_outermost_atoms_Å": -2.69, "nearest_neighbours_Å": {"Mo": [2.04, 2.06, 2.15, 2.4, 2.46]}, "nearest_other_guest_Å": 3.48, "bader_charge_e": -0.81, "largest_move_of_a_film_atom_Å": 0.84, "strain_energy_of_the_film_without_its_guests_on_the_structures_mesh_eV": 3.11, "wavenumbers_cm-1": "411 518", "it_and_its_neighbours_Å": "F 0.00 0.00 -2.69; Mo 1.04 1.72 -3.06; Mo -1.08 -1.04 -4.11; Mo -0.09 -0.77 -0.68; Mo 1.81 -0.89 -3.99; Mo -1.85 1.55 -3.19; F -2.32 -2.25 1.85; F 0.53 -2.75 1.97; F 0.27 0.91 0.65; F 3.19 -2.11 1.81; F 3.04 0.91 0.53"}, "minima_on_its_two_sides_in_rev-vdW-DF2": {"outer": {"is": "shallow", "depth_Å": 1.74, "eV_against_the_top_on_the_structures_mesh": -0.13}, "inner": {"is": "shallow", "depth_Å": 1.42, "eV_against_the_top_on_the_structures_mesh": -0.27}}}, "from the shallow state to the deep state": {"route": "PET-MAD's route has 1 saddle. DFT tried the tops of 2 routes.", "inward": {"barrier_eV": {"rev-vdW-DF2": 0.78, "RPBE": 0.71, "BEEF-vdW": 0.78, "r²SCAN+rVV10": 0.82, "range": "0.11 eV, 14% of their mean size"}, "rev-vdW-DF2_zero_point_change_to_the_top_eV": -0.01, "rev-vdW-DF2_prefactor_at_300_°C_per_s": "5.4e+12", "log10_rate_constant_per_s": {"rev-vdW-DF2": [4.4, 5.9, 6.9], "RPBE": [5.2, 6.5, 7.5], "BEEF-vdW": [4.5, 6.0, 7.0], "r²SCAN+rVV10": [4.0, 5.6, 6.6], "range": [1.2, 0.9, 0.9]}}, "outward": {"barrier_eV": {"rev-vdW-DF2": 0.32, "RPBE": 0.24, "BEEF-vdW": 0.27, "r²SCAN+rVV10": 0.37, "range": "0.13 eV, 43% of their mean size"}, "rev-vdW-DF2_zero_point_change_to_the_top_eV": -0.03, "rev-vdW-DF2_prefactor_at_300_°C_per_s": "8.3e+12", "log10_rate_constant_per_s": {"rev-vdW-DF2": [9.7, 10.3, 10.7], "RPBE": [10.6, 11.1, 11.4], "BEEF-vdW": [10.3, 10.8, 11.1], "r²SCAN+rVV10": [9.2, 9.9, 10.4], "range": [1.4, 1.2, 1.0]}}, "top_in_rev-vdW-DF2": {"depth_Å": 2.29, "height_over_the_clean_face's_outermost_atoms_Å": -3.41, "nearest_neighbours_Å": {"Mo": [1.97, 1.98, 2.11]}, "nearest_other_guest_Å": 4.04, "bader_charge_e": -0.82, "largest_move_of_a_film_atom_Å": 0.5, "strain_energy_of_the_film_without_its_guests_on_the_structures_mesh_eV": 3.1, "wavenumbers_cm-1": "325 675", "it_and_its_neighbours_Å": "F 0.00 0.00 -3.41; Mo 1.38 1.29 -2.85; Mo -0.84 -1.65 -4.11; Mo -1.70 1.19 -3.06; F -2.00 -2.40 1.78; F 0.75 -2.66 1.85; F 0.49 0.48 0.57; F 3.45 -2.42 1.78; F 3.39 0.91 0.84"}, "minima_on_its_two_sides_in_rev-vdW-DF2": {"outer": {"is": "shallow", "depth_Å": 1.4, "eV_against_the_top_on_the_structures_mesh": -0.79}, "inner": {"is": "deep", "depth_Å": 2.82, "eV_against_the_top_on_the_structures_mesh": -0.29}}}}, "doubts": ["Some of these results are doubtful; see the notes after them."], "notes_on_the_results": {"doubts": ["The top before the shallow state isn't on PET-MAD's lowest route, which gave none in DFT, so it may be too high. Its highest saddle lay under one of the two states."]}, "run_times": ["rev-vdW-DF2 single points on a crystal at several volumes in VASP (1 atoms): 353 s on 16 vCPUs (AMD EPYC).", "RPBE single points on a crystal at several volumes in VASP (1 atoms): 25 s on 16 vCPUs (AMD EPYC).", "BEEF-vdW single points on a crystal at several volumes in VASP (1 atoms): 420 s on 16 vCPUs (AMD EPYC).", "r²SCAN+rVV10 single points on a crystal at several volumes in VASP (1 atoms): 94 s on 16 vCPUs (AMD EPYC).", "a search with the learned potential PET-MAD, 9 runs (39 to 45 atoms): 17 to 1,807 s each on 16 vCPUs (AMD EPYC, Intel Xeon).", "rev-vdW-DF2 relaxation of a slab in VASP, with the learned potential PET-MAD choosing the steps, 18 runs (39 to 45 atoms): 458 to 3,631 s each on 16 vCPUs (AMD EPYC, Intel Xeon).", "rev-vdW-DF2 single point on a slab in VASP, with Bader's charges by critic2, 9 runs (39 to 45 atoms): 517 to 848 s each on 16 vCPUs (AMD EPYC, Intel Xeon).", "RPBE, BEEF-vdW and r²SCAN+rVV10 single points on a slab in VASP, 6 runs (39 to 45 atoms): 2,721 to 3,189 s each on 16 vCPUs (AMD EPYC, Intel Xeon).", "rev-vdW-DF2 test for spin in VASP (39 atoms): 1,044 s on 16 vCPUs (AMD EPYC).", "rev-vdW-DF2 test for spin, force constants of a guest, and single point without it in VASP, 6 runs (45 atoms): 1,744 to 3,215 s each on 16 vCPUs (AMD EPYC, Intel Xeon).", "rev-vdW-DF2 search for a saddle in VASP, with the learned potential PET-MAD choosing the steps, 5 runs (45 atoms): 1,070 to 2,841 s each on 16 vCPUs (AMD EPYC, Intel Xeon).", "rev-vdW-DF2 relaxations from a saddle's two sides in VASP, with the learned potential PET-MAD choosing the steps, 3 runs (45 atoms): 2,137 to 2,614 s each on 16 vCPUs (AMD EPYC).", "rev-vdW-DF2 relaxation of a molecule, and its single points in four functionals, in VASP, 2 runs (2 atoms): 132 to 278 s each on 16 vCPUs (AMD EPYC, Intel Xeon)."]}